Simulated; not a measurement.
{"formula": "C15H15F2N3O4S", "space_group": "P-1", "property": "relaxed structure and formation energy", "method": {"name": "r²SCAN+rVV10", "program": "dft", "known_error": "On molecular and organic crystals with hydrogen in our tests, none with a Hubbard U, it put 14 formation energies 0.1 eV per atom below their measured enthalpies, and made volumes 5% too small, on average. Its competing phases and elements may have used any of our builds. Put on one zero, their energies agreed within 0.13 meV per atom in nine of ten, but about one magnetic run in fifty ended in another state."}, "notes": ["The hull is built from a list of measured and predicted phases of these elements, in the same method. Most of those were relaxed by a learned potential and then loosely by DFT, which in a few left the potential's cell as it was.", "The formation energy leaves out zero-point energy, which matters with so much hydrogen, and in our tests those of compounds rich in N–H bonds lay 0.06 to 0.19 eV per atom below their measured enthalpies.", "The cohesive energy is relative to free atoms, and not to free molecules.", "An organic compound can lie far above the hull and still keep, since its bonds change only over high barriers.", "The groups are judged by their atoms' distances, and leave out bonds to metals.", "A label such as C1 counts that element's sites, in the structure's order.", "The formation energy is relative to graphite, H₂ molecules, O₂ molecules, N₂ molecules, orthorhombic S₈ and F₂ molecules.", "Our list of phases has no other structure of this formula, so none was compared.", "In a crystal of molecules, the gap in r²SCAN+rVV10 was typically 35 to 45% narrower than by G₀W₀ in our tests."], "values": {"formation_energy_eV_per_atom": -0.28, "energy_above_hull_meV_per_atom": 330, "cohesive_energy_eV_per_atom": 4.81, "band_gap_eV": 2.16, "gap_is_direct": false, "least_direct_gap_eV": 2.19, "density_g_per_cm3": 1.59, "volume_Å3_per_atom": 9.71, "magnetic_order": "none", "covalent_groups_of_non_metals_per_formula_unit": {"C13H9F2N3O3": 1, "C2H6OS": 1}, "dimensions_of_bonding": 0, "is_polar": false, "nearest_neighbours_Å": {"H–N": 1.02, "C–H": 1.08, "C–O": 1.23, "O–N": 1.23, "C–F": 1.35, "C–N": 1.37, "O–S": 1.52}, "neighbours": {"C1 and C6": "1 F at 1.35 Å and 2 C at 1.38 Å", "C2 and C13": "3 H at 1.09 Å and 1 S at 1.79 Å", "C3, C4, C7, C9, C11, C12 and C15": "1 H at 1.08 Å and 2 C at 1.37 to 1.41 Å (C–C–C 115 to 121°)", "C5, C10 and C14": "1 N at 1.38 to 1.43 Å and 2 C at 1.39 to 1.41 Å", "C8": "1 O at 1.23 Å and 2 N at 1.37 and 1.38 Å", "H1, H2, H3, H4, H5, H8, H9, H10, H11, H12, H13, H14 and H15": "1 C at 1.08 to 1.09 Å", "H6 and H7": "1 N at 1.02 Å, facing 1 O at 1.79 to 1.88 Å (N–H···O 153 to 157°)", "O1": "1 S at 1.52 Å", "O2": "1 C at 1.23 Å", "O3 and O4": "1 N at 1.23 to 1.24 Å", "N1 and N2": "1 H at 1.02 Å and 2 C at 1.37 to 1.39 Å (C–N–C 127 to 128°)", "N3": "2 O at 1.23 and 1.24 Å (123° apart) and 1 C at 1.43 Å", "S": "1 O at 1.52 Å and 2 C at 1.79 Å", "F1 and F2": "1 C at 1.35 Å"}, "lowest_mixture_of_other_formulas": [{"formula": "C", "share_of_atoms": 0.35}, {"formula": "NH4F", "space_group": "P-43m", "share_of_atoms": 0.3, "formation_energy_eV_per_atom": -0.962, "structure_is_from": "our own calculations"}, {"formula": "NH4HCO3", "space_group": "Pccn", "share_of_atoms": 0.25, "formation_energy_eV_per_atom": -0.965, "structure_is_from": "the Materials Project"}, {"formula": "H2O", "space_group": "R-3", "share_of_atoms": 0.075, "formation_energy_eV_per_atom": -1.067, "structure_is_from": "the Materials Project"}, {"formula": "S", "share_of_atoms": 0.025}], "energy_above_that_mixture_meV_per_atom": 330}, "structure": {"cell": {"a": 8.926, "b": 9.444, "c": 10.515, "alpha": 69.98, "beta": 79.38, "gamma": 69.26}, "sites": [["C", "2i", 0.0875, 0.2443, 0.4813], ["C", "2i", 0.1051, 0.8046, 0.1377], ["C", "2i", 0.1049, 0.3216, 0.3445], ["C", "2i", 0.1312, 0.0809, 0.5361], ["C", "2i", 0.1708, 0.2303, 0.255], ["C", "2i", 0.1926, 0.9967, 0.4435], ["C", "2i", 0.2145, 0.0646, 0.3054], ["C", "2i", 0.2297, 0.2514, 0.0118], ["C", "2i", 0.2834, 0.4847, 0.6545], ["C", "2i", 0.2964, 0.3453, 0.7644], ["C", "2i", 0.3307, 0.4773, 0.5243], ["C", "2i", 0.3624, 0.1966, 0.7406], ["C", "2i", 0.3883, 0.7446, 0.9889], ["C", "2i", 0.396, 0.3289, 0.5028], ["C", "2i", 0.4128, 0.1894, 0.6101], ["H", "2i", 0.022, 0.1842, 0.8516], ["H", "2i", 0.0698, 0.45, 0.3087], ["H", "2i", 0.1171, 0.023, 0.6438], ["H", "2i", 0.1202, 0.9116, 0.1439], ["H", "2i", 0.1723, 0.6983, 0.2124], ["H", "2i", 0.179, 0.4301, 0.0957], ["H", "2i", 0.2183, 0.4788, 0.8955], ["H", "2i", 0.2342, 0.5988, 0.6735], ["H", "2i", 0.2683, -0.009, 0.2398], ["H", "2i", 0.3193, 0.5841, 0.4396], ["H", "2i", 0.374, 0.089, 0.824], ["H", "2i", 0.4008, 0.8459, 0.0087], ["H", "2i", 0.4271, 0.6362, 0.0726], ["H", "2i", 0.4525, 0.7307, 0.893], ["H", "2i", 0.4637, 0.0758, 0.5909], ["O", "2i", 0.1584, 0.6341, 0.9731], ["O", "2i", 0.2452, 0.1141, 0.0208], ["O", "2i", 0.4201, 0.4446, 0.2722], ["O", "2i", 0.4843, 0.8116, 0.6494], ["N", "2i", 0.1952, 0.3114, 0.1192], ["N", "2i", 0.2448, 0.366, 0.8905], ["N", "2i", 0.447, 0.3198, 0.3676], ["S", "2i", 0.1794, 0.7872, 0.9717], ["F", "2i", 0.025, 0.3326, 0.5667], ["F", "2i", 0.2341, 0.837, 0.4906]], "relaxed_in": "r²SCAN+rVV10", "before_relaxation": {"source": "a measured one from the Crystallography Open Database", "space_group": "P-1", "cell": {"a": 9.196, "b": 9.549, "c": 10.572, "alpha": 70, "beta": 79.35, "gamma": 69.59}, "sites": [["C", "2i", 0.0877, 0.2395, 0.4803], ["C", "2i", 0.1043, 0.8088, 0.1294], ["C", "2i", 0.1053, 0.3163, 0.3451], ["C", "2i", 0.1307, 0.0786, 0.5345], ["C", "2i", 0.1719, 0.2271, 0.2561], ["C", "2i", 0.1929, 0.9969, 0.4424], ["C", "2i", 0.2161, 0.0638, 0.3056], ["C", "2i", 0.232, 0.2505, 0.0128], ["C", "2i", 0.2833, 0.4802, 0.6569], ["C", "2i", 0.2973, 0.3432, 0.766], ["C", "2i", 0.33, 0.4733, 0.5275], ["C", "2i", 0.3622, 0.1971, 0.7425], ["C", "2i", 0.3843, 0.7438, 0.9909], ["C", "2i", 0.3941, 0.3272, 0.5067], ["C", "2i", 0.4109, 0.19, 0.6123], ["H", "2i", 0.0072, 0.1788, 0.8607], ["H", "2i", 0.073, 0.4275, 0.3127], ["H", "2i", 0.1181, 0.0281, 0.6285], ["H", "2i", 0.1195, 0.9026, 0.1362], ["H", "2i", 0.1566, 0.717, 0.201], ["H", "2i", 0.18, 0.404, 0.1014], ["H", "2i", 0.227, 0.454, 0.899], ["H", "2i", 0.2408, 0.5794, 0.6727], ["H", "2i", 0.2607, 0.001, 0.2469], ["H", "2i", 0.3188, 0.5665, 0.4536], ["H", "2i", 0.3726, 0.1034, 0.8157], ["H", "2i", 0.3977, 0.8345, 0.0051], ["H", "2i", 0.4167, 0.6517, 0.0694], ["H", "2i", 0.448, 0.7237, 0.91], ["H", "2i", 0.4556, 0.0914, 0.5956], ["O", "2i", 0.1659, 0.6297, 0.9747], ["O", "2i", 0.2487, 0.1146, 0.0219], ["O", "2i", 0.4187, 0.441, 0.2761], ["O", "2i", 0.4887, 0.8112, 0.6464], ["N", "2i", 0.1959, 0.309, 0.1203], ["N", "2i", 0.2472, 0.3634, 0.8931], ["N", "2i", 0.445, 0.3182, 0.3703], ["S", "2i", 0.184, 0.7829, 0.9692], ["F", "2i", 0.0232, 0.3268, 0.5664], ["F", "2i", 0.2346, 0.838, 0.4896]]}}, "measured": ["Measured at 100 K: a = 9.196 Å, b = 9.549 Å, c = 10.572 Å, α = 70.00°, β = 79.35° and γ = 69.59° (Reddy et al., Crystal Growth & Design, 2007; COD 4504258). The relaxed volume is 4.7% smaller. In the measured cell, the relaxed fractional coordinates put every atom but H within 0.09 Å of its measured place, and every H within 0.24 Å. A measured place of H is often rough, above all where it was found with X-rays, which hardly see H and put it too near the atom that it is bonded to."], "notes_on_the_results": {"notes": ["DFT reaches this structure both by itself and after a learned potential has taken the relaxation's first steps. No distortion of lower symmetry was looked for, except any that an order of spins or orbitals brings, so the crystal may be unstable against one.", "The strongest bonds, judged by their lengths, form separate C₁₃H₉O₃N₃F₂ and C₂H₆OS groups, and the shortest contact between those is H–O at 1.79 Å. Between atoms other than H it is O–N at 2.76 Å.", "The NH₄F in the mixture lies 11 meV per atom below a measured form, which is in space group P6_3mc (COD 2107259).", "No moments survive from a start with parallel spins.", "The band gap is indirect, from a point near k = (0.14, −0.35, 0.19) to Γ. The least direct gap lies at the zone-boundary point k = (0, 0.5, 0). Here k is in the reciprocal axes of the conventional cell."]}, "run_times": {"relaxation_and_ground_state": ["The learned potential PET-MAD, first guess at the structure, which DFT may not use (80 atoms): 67 s on 4 vCPUs (AMD EPYC).", "r²SCAN+rVV10 single point, 2 runs (80 atoms, 12 k-points, spin-polarised): 21 to 30 s each on 16 vCPUs (Intel Xeon).", "r²SCAN+rVV10 relaxation, 5 runs (80 atoms): from 12 s (12 k-points, 2 steps) to 37 s (8 k-points, 11 steps) on 16 vCPUs, summing to 2.3 min.", "r²SCAN+rVV10 single point with band energies, 2 runs (80 atoms, 12 k-points): 10 s (bands at 31 k-points) and 18 s (bands at 69 k-points) on 16 vCPUs (AMD EPYC).", "Together these used 62 vCPU-minutes."]}}